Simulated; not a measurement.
{"formula": "Bi2ZnB2O7", "space_group": "Pba2", "property": "the elastic constants, and the bulk, shear and Young's moduli", "method": {"name": "small strains, starting from the crystal as relaxed in PBE", "program": "our DFT code", "run_in": "PBE", "as_run": ["Our DFT code strained the relaxed crystal, in PBE."], "in_general": "The cell is strained slightly along each independent direction, its atoms are relaxed, and the elastic constants are read from the stresses, in the ground state's own method and magnetic order. The moduli are Hill's means for a dense polycrystal at 0 K. They say how a perfect crystal gives at first, and nothing of when it yields or breaks. Our DFT code, VASP or ABINIT gives the forces and stresses, and our own scripts fit the constants to them. Outside our DFT code they also relax the atoms, and they correct VASP's stress for its cutoff."}, "notes": ["Our DFT code strained the relaxed crystal, in PBE."], "values": {"bulk_modulus_in_GPa": 88, "shear_modulus_in_GPa": 44, "Young's_modulus_in_GPa": 114}, "structure": {"cell": {"a": 10.956, "b": 11.134, "c": 4.954}, "sites": [["Bi", "4c", 0.0167, 0.1882, 0.0025], ["Bi", "4c", 0.1799, 0.5334, 0], ["Zn", "4c", 0.2424, 0.2603, 0.5119], ["B", "4c", 0.0138, 0.6268, 0.4563], ["B", "4c", 0.1154, 0.9793, 0.4989], ["O", "2a", 0, 0, 0.6221], ["O", "2b", 0, 0.5, 0.3647], ["O", "4c", 0.02, 0.6404, 0.7508], ["O", "4c", 0.0879, 0.3001, 0.3324], ["O", "4c", 0.1283, 0.6733, 0.3148], ["O", "4c", 0.135, 0.021, 0.244], ["O", "4c", 0.1961, 0.9153, 0.6504], ["O", "4c", 0.2007, 0.1753, 0.844]], "relaxed_in": "PBE", "starting_structure": "a measured one from the Crystallography Open Database"}, "notes_on_the_results": {"notes": ["Elastic constants in GPa (atoms relaxed under strains of about 1%, x along a and y in the plane of a and b): C₁₁ = 153, C₁₂ = 53.0, C₁₃ = 58.2, C₂₂ = 117, C₂₃ = 73.3, C₃₃ = 160, C₄₄ = 49.9, C₅₅ = 50.2, C₆₆ = 44.2.", "A polycrystal, by Hill's mean: bulk modulus 87.8 GPa, shear modulus 44.4 GPa, Young's modulus 114 GPa, Poisson's ratio 0.28."]}, "run_times": {"this_calculation": ["Our DFT code, PBE relaxation in a fixed cell for the elastic constants, 7 runs (48 atoms, 32 k-points): from 39 s (4 steps) to 5.1 min (12 steps) on 16 vCPUs, summing to 18 min."]}}